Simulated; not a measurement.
{"formula": "LaMn4Sb12", "space_group": "Im-3", "property": "magnetic ground state among collinear orders", "method": {"name": "r²SCAN", "program": "dft", "known_error": "On metals of V to Ni other than oxides and halides in our tests, it told rightly whether a magnet has a net moment or is an antiferromagnet in 82 of 96, made strong magnets' net moments 14% too large on average, and gave moments to 13 of 22 that have no magnetic order. Its competing phases and elements may have used any of our builds. Put on one zero, their energies agreed within 0.13 meV per atom in nine of ten, but about one magnetic run in fifty ended in another state."}, "notes": ["The moments are spins alone, and a site's is that within a sphere whose radius is about 0.4 of its atom's shortest bond.", "The values with spin–orbit coupling rest on a further run, with no atom moved and the spins started along c. All the others leave it out.", "Plain r²SCAN's moments in the antiferromagnetic metals that we tested were about right where the measured ones are large, but 1 to 2 μB too high where those are about 2 μB or less. Plain r²SCAN also gives moments, small or large, to many metals that have no magnetic order."], "caution": "Some of these results are doubtful; see the notes after them.", "structure": {"cell": {"a": 9.571}, "sites": [["La", "2a", 0, 0, 0], ["Mn", "8c", 0.25, 0.25, 0.25], ["Sb", "24g", 0, 0.1505, 0.3384]], "relaxed_in": "r²SCAN", "starting_structure": "a calculated one from the Alexandria database"}, "values": {"magnetic_order": "antiferromagnetic", "kind_of_order_is_decided_in_this_method": true, "net_moment_μB_per_formula_unit": 0.0, "site_moments_μB": {"Mn": [3.5, -3.5], "Sb": [0.12, -0.12, 0.06, -0.06, 0.0]}, "with_spin_orbit": {"sizes_of_spin_moments_μB": {"Mn": 3.53}}, "without_it_on_the_same_k_points": {"sizes_of_spin_moments_μB": {"Mn": 3.53}}, "list_of_orders": [{"order": "the ground state's order (spins opposed in 1/3 of the Mn–Mn pairs at 4.81 Å)", "energy_meV_per_magnetic_atom": -31}, {"order": "parallel spins", "energy_meV_per_magnetic_atom": 0}, {"order": "spins opposed in half of the Mn–Mn pairs at 4.81 Å", "energy_meV_per_magnetic_atom": 5.5}, {"order": "spins opposed in 2/3 of the Mn–Mn pairs at 4.81 Å", "energy_meV_per_magnetic_atom": 7.6}, {"order": "spins opposed in all of the Mn–Mn pairs at 4.81 Å", "energy_meV_per_magnetic_atom": 56}]}, "ground_state": {"method": "r²SCAN", "program": "dft", "energy_above_hull_meV_per_atom": 86}, "notes_on_the_results": {"notes": ["By their coarse meshes of k-points, the list's energies can be several meV off.", "Spins are opposed in 1/3 of the Mn–Mn pairs at 4.79 Å and in 2/3 at 6.77 Å. The spins form alternating (100) layers, 4.8 Å apart.", "This is the lowest state found from five collinear starts. The list's distances and energies, per Mn, are from rougher runs with fewer k-points, on the structure relaxed from parallel spins. With the two compared states relaxed and with the full k-points, this state lies 35 meV per Mn below parallel spins.", "In its magnetic order, a distortion strains the crystal by up to 0.3% and shifts atoms by up to 0.02 Å, which is averaged out in the structure that is given."]}}